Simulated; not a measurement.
{"material": "amorphous SiO₂/largely crystalline HfO₂ with an oxide layer of 75% Rb and 25% Nb", "family": "dipole layers between amorphous silica and largely crystalline hafnia", "design": {"dopant": "Nb", "codopant": "Rb", "share": 75}, "added_cations_1e14_per_cm2": {"Nb": 1.81, "Rb": 5.44}, "method": "Learned potentials made this structure. NEP89 quenched the two films, and PET-MAD relaxed them, and then, with every mass set to 25 u, melted the middle of the stack at 5000 K, held it at 3200 K for 4.5 ps, cooled it to 1400 K in 9 ps and then to 100 K, and relaxed it. r²SCAN at 500 eV (PAW, Γ point, dipole correction) then relaxed it for up to 12 steps, towards 0.12 eV/Å. Atoms tagged 0 stayed where the potentials put them, and those tagged 2 moved as one body. The undoped stacks' and crystalline oxides' values were calculated beforehand in the DFT code, with the same PAW files. A threshold shift is the vacuum step of a blank, which is the same stack with a layer of HfO₂, less this stack's.", "check_against_measurements": "This method missed its check: for six elements, differences between mean shifts were 0.32 V off, where 0.25 was allowed and predicting no change gives 0.44. That supports a large change's direction, and not its size. The other quantities are unchecked. No measured shift was compared for Nb. No measured shift was compared for Rb.", "limits": "There is no silicon channel, gate metal or fixed charge, and the layer was put at the interface by hand. The potentials have no explicit long-range electrostatics. PET-MAD's energies favour large dipoles more than r²SCAN's do, so it probably exaggerates differences between layers. The slab's free faces can set its gap. The melt's height is fixed by an assumed volume for each oxide, which the added thickness mostly repeats.", "note": "This is one small glass. Its step scatters from glass to glass by 0.6 to 1.2 V, depending on the layer, so only the mean of many is a prediction. A state's shares are as the DFT code divides it among the atoms, and another division would give other shares.", "zero_of_the_shifts": "The blank only adds HfO₂ to HfO₂, which should shift nothing, yet its vacuum step lies 0.26 ± 0.05 V from that of the stack with no layer, for an unknown cause. So the zero of these shifts is unsure by about that much, and those from the blank were mostly more negative than the measured ones.", "threshold_shift_of_all_cells_V": {"mean": -1.664, "standard_error": 0.115, "cells": 126, "mean_from_the_stack_with_no_layer": -1.396}, "r2SCAN": {"vacuum_step_hafnia_less_silica_eV": -0.734, "slab_gap_eV": 3.708, "highest_filled_state_shares": {"O": 0.94, "Si": 0.05, "Hf": 0.0, "Rb": 0.01, "Nb": 0.0}, "lowest_empty_state_shares": {"O": 0.36, "Si": 0.0, "Hf": 0.12, "Rb": 0.01, "Nb": 0.52}, "threshold_shift_V": -0.631, "largest_force_left_eV_per_angstrom": 0.055, "dopants": {"Nb": {"effective_coordination_number": 3.95, "oxygen_bond_angstrom": 1.881, "share_of_its_oxygens_on_Si": 0.0, "share_of_its_oxygens_on_Hf": 0.78}, "Rb": {"effective_coordination_number": 6.64, "oxygen_bond_angstrom": 2.975, "share_of_its_oxygens_on_Si": 0.47, "share_of_its_oxygens_on_Hf": 0.56}}, "Si_O_Si_bridges": 45, "oxygens_on_one_Si": 6, "O_O_bonds": 0}, "structure_from_the_learned_potentials": {"cell_angstrom": [10.5, 10.5, 30.0], "elements": "O O O O O Si Si O Si Si Si Si O O O O O O Si O O O Si O Si Si O Si Si O O O O O O Si O O O O Si O O O O Si Si Si O O O Si Si Si O O O O O O O Si O O O Si O O Si Si O O Hf O O O Hf Hf O O O O Hf O O Hf O O Hf O Hf O O O Hf O O O O O Hf Hf O O O O O O O Hf O O O O O O O Hf Hf Hf Hf O O O O O Hf O O Hf Hf O O Hf Hf O O Hf Hf O Hf Hf O O O O O Rb O Rb Rb Rb O O Nb Nb O Rb Rb O", "tags": "0001110111010010110000111011001110100011000101001010110000100111100011111221121121211121112222111222211222222112111211222111222222121121121112211111111111111111", "positions_angstrom": [[0.65, 7.372, 8.939], [7.923, 1.244, 9.167], [8.606, 9.774, 6.154], [0.8, 4.69, 15.129], [2.848, 10.096, 11.305], [7.644, 7.038, 10.31], [7.054, 9.508, 6.597], [4.416, 4.648, 11.045], [7.811, 2.864, 9.524], [4.918, 3.074, 10.996], [3.577, 5.791, 7.529], [3.602, 9.712, 12.687], [9.646, 9.429, 8.462], [1.666, 3.479, 5.602], [9.097, 7.72, 10.482], [0.365, 2.667, 7.7], [9.912, 4.722, 12.675], [2.742, 6.589, 11.499], [6.63, 6.561, 7.332], [2.725, 1.775, 7.224], [2.504, 6.864, 6.93], [7.392, 6.573, 8.777], [2.176, 2.741, 11.399], [1.066, 1.543, 11.382], [3.924, 2.109, 13.556], [6.426, 0.661, 8.905], [5.786, 0.202, 10.326], [8.406, 4.443, 12.028], [10.016, 9.482, 6.894], [9.395, 3.806, 5.83], [8.72, 3.4, 10.749], [7.714, 5.774, 11.325], [5.072, 4.985, 16.314], [0.58, 0.2, 6.711], [6.548, 8.117, 10.766], [1.262, 1.297, 7.714], [8.175, 3.65, 8.143], [7.003, 2.709, 5.903], [6.233, 3.039, 10.054], [3.51, 2.34, 10.504], [0.353, 3.848, 6.554], [1.536, 0.612, 9.142], [5.041, 6.431, 7.621], [7.647, 10.106, 12.265], [3.737, 4.37, 6.784], [2.455, 6.871, 13.095], [5.783, 1.675, 6.213], [3.136, 2.977, 6.218], [2.584, 2.843, 12.964], [4.432, 2.27, 5.486], [5.998, 9.84, 17.188], [7.929, 3.869, 6.556], [2.966, 5.272, 10.57], [1.485, 0.135, 10.652], [6.676, 9.743, 8.17], [6.801, 7.912, 6.427], [5.627, 1.62, 7.847], [6.175, 0.134, 5.771], [3.284, 5.898, 14.064], [0.434, 5.36, 7.17], [0.163, 8.031, 6.477], [10.21, 8.491, 9.651], [0.416, 9.432, 10.789], [5.124, 2.385, 12.461], [5.109, 9.272, 12.437], [0.928, 6.899, 7.383], [2.892, 5.455, 8.961], [7.207, 5.324, 6.446], [6.395, 9.626, 11.458], [10.442, 5.499, 14.017], [1.754, 4.21, 10.895], [0.868, 6.737, 13.427], [8.596, 5.882, 16.663], [1.345, 0.132, 22.502], [10.09, 8.238, 24.512], [6.568, 6.801, 20.928], [5.671, 5.038, 18.153], [3.093, 1.549, 22.985], [10.377, 1.135, 15.801], [10.151, 1.543, 20.896], [6.594, 0.179, 24.456], [10.356, 9.202, 17.195], [10.091, 6.797, 22.988], [3.606, 0.501, 13.692], [9.165, 4.029, 20.234], [10.382, 7.97, 18.872], [4.841, 7.912, 22.698], [1.809, 7.887, 18.926], [1.694, 10.396, 20.315], [6.624, 3.294, 18.259], [4.842, 9.385, 24.087], [8.353, 5.384, 22.502], [3.092, 0.18, 24.458], [8.339, 7.91, 22.7], [8.26, 10.295, 20.263], [8.318, 8.537, 18.835], [7.548, 5.831, 18.548], [6.588, 8.238, 24.514], [4.842, 2.663, 22.695], [6.593, 5.428, 24.457], [4.842, 4.135, 24.085], [0.846, 3.053, 20.414], [3.462, 9.602, 20.37], [10.095, 5.429, 24.462], [3.092, 5.43, 24.46], [3.093, 8.24, 24.512], [8.353, 0.132, 22.502], [1.344, 5.382, 22.503], [10.094, 0.178, 24.46], [0.699, 4.25, 17.298], [10.216, 6.317, 17.606], [8.342, 2.661, 22.7], [2.426, 1.806, 20.636], [3.357, 6.872, 20.891], [0.116, 2.573, 18.517], [1.341, 7.91, 22.701], [5.035, 7.349, 18.626], [3.226, 4.516, 15.633], [3.09, 6.8, 22.987], [6.59, 6.799, 22.988], [1.342, 9.385, 24.087], [2.453, 5.741, 17.123], [4.17, 4.663, 19.255], [8.734, 0.736, 18.404], [4.847, 0.136, 22.502], [10.094, 2.988, 24.509], [8.342, 9.384, 24.087], [6.59, 2.989, 24.511], [1.345, 2.66, 22.698], [1.344, 4.134, 24.087], [4.859, 8.232, 20.563], [3.094, 2.988, 24.511], [9.915, 6.866, 20.666], [8.298, 5.837, 20.442], [6.591, 1.551, 22.986], [10.293, 9.575, 20.17], [9.042, 3.971, 16.982], [8.346, 4.134, 24.086], [2.727, 6.059, 19.142], [1.272, 4.73, 19.327], [8.355, 2.688, 18.994], [10.094, 1.547, 22.985], [4.843, 5.385, 22.501], [7.349, 1.58, 20.415], [7.097, 7.313, 16.451], [2.823, 8.458, 13.396], [9.145, 6.177, 14.744], [9.373, 1.647, 13.097], [2.206, 3.184, 16.729], [6.038, 6.306, 13.655], [2.922, 8.804, 16.494], [4.668, 1.422, 18.958], [6.389, 9.46, 20.021], [7.492, 3.859, 13.154], [10.494, 0.553, 17.462], [6.62, 8.383, 17.94], [4.251, 2.83, 14.92], [6.901, 2.385, 15.454], [9.49, 8.816, 13.757], [1.69, 0.358, 18.349]]}, "structure_after_r2SCAN": {"cell_angstrom": [10.5, 10.5, 30.0], "elements": "O O O O O Si Si O Si Si Si Si O O O O O O Si O O O Si O Si Si O Si Si O O O O O O Si O O O O Si O O O O Si Si Si O O O Si Si Si O O O O O O O Si O O O Si O O Si Si O O Hf O O O Hf Hf O O O O Hf O O Hf O O Hf O Hf O O O Hf O O O O O Hf Hf O O O O O O O Hf O O O O O O O Hf Hf Hf Hf O O O O O Hf O O Hf Hf O O Hf Hf O O Hf Hf O Hf Hf O O O O O Rb O Rb Rb Rb O O Nb Nb O Rb Rb O", "tags": "0001110111010010110000111011001110100011000101001010110000100111100011111221121121211121112222111222211222222112111211222111222222121121121112211111111111111111", "positions_angstrom": [[0.65, 7.372, 8.939], [7.923, 1.244, 9.167], [8.606, 9.774, 6.154], [0.648, 4.817, 14.927], [2.853, 10.172, 11.288], [7.616, 7.073, 10.298], [7.054, 9.508, 6.597], [4.38, 4.696, 11.062], [7.772, 2.87, 9.511], [4.88, 3.118, 10.989], [3.577, 5.791, 7.529], [3.584, 9.764, 12.669], [9.646, 9.429, 8.462], [1.666, 3.479, 5.602], [9.076, 7.73, 10.469], [0.365, 2.667, 7.7], [9.846, 4.83, 12.513], [2.666, 6.694, 11.383], [6.63, 6.561, 7.332], [2.725, 1.775, 7.224], [2.504, 6.864, 6.93], [7.392, 6.573, 8.777], [2.141, 2.785, 11.386], [1.034, 1.581, 11.352], [3.883, 2.149, 13.556], [6.426, 0.661, 8.905], [5.767, 0.221, 10.318], [8.331, 4.491, 11.968], [10.016, 9.482, 6.894], [9.395, 3.806, 5.83], [8.669, 3.425, 10.721], [7.603, 5.797, 11.281], [4.868, 5.208, 16.102], [0.58, 0.2, 6.711], [6.515, 8.153, 10.734], [1.262, 1.297, 7.714], [8.175, 3.65, 8.143], [7.003, 2.709, 5.903], [6.189, 3.055, 10.032], [3.471, 2.399, 10.484], [0.353, 3.848, 6.554], [1.536, 0.612, 9.142], [5.041, 6.431, 7.621], [7.621, 10.121, 12.251], [3.737, 4.37, 6.784], [2.328, 6.972, 12.969], [5.783, 1.675, 6.213], [3.136, 2.977, 6.218], [2.541, 2.869, 12.954], [4.432, 2.27, 5.486], [5.759, 10.034, 16.864], [7.929, 3.869, 6.556], [2.93, 5.317, 10.567], [1.468, 0.162, 10.653], [6.676, 9.743, 8.17], [6.801, 7.912, 6.427], [5.627, 1.62, 7.847], [6.175, 0.134, 5.771], [3.123, 5.917, 13.863], [0.434, 5.36, 7.17], [0.163, 8.031, 6.477], [10.21, 8.491, 9.658], [0.423, 9.439, 10.785], [5.077, 2.412, 12.448], [5.085, 9.306, 12.429], [0.928, 6.899, 7.383], [2.892, 5.455, 8.961], [7.207, 5.324, 6.446], [6.369, 9.645, 11.448], [10.31, 5.656, 13.833], [1.719, 4.262, 10.909], [0.733, 6.911, 13.275], [8.35, 6.012, 16.411], [1.075, 0.349, 22.199], [9.819, 8.454, 24.209], [6.307, 7.008, 20.624], [5.428, 5.265, 17.936], [2.822, 1.765, 22.683], [10.183, 1.38, 15.57], [9.856, 1.778, 20.6], [6.324, 0.395, 24.154], [10.157, 9.437, 16.888], [9.82, 7.014, 22.686], [3.576, 0.536, 13.693], [8.933, 4.269, 19.946], [10.142, 8.189, 18.538], [4.571, 8.128, 22.396], [1.563, 8.088, 18.63], [1.483, 10.579, 20.029], [6.402, 3.538, 18.028], [4.572, 9.602, 23.784], [8.082, 5.6, 22.2], [2.821, 0.396, 24.156], [8.068, 8.126, 22.398], [8.015, 10.508, 19.957], [8.097, 8.782, 18.514], [7.306, 6.088, 18.265], [6.318, 8.454, 24.212], [4.571, 2.88, 22.392], [6.323, 5.644, 24.155], [4.572, 4.351, 23.783], [0.608, 3.259, 20.166], [3.251, 9.812, 20.029], [9.824, 5.645, 24.159], [2.822, 5.646, 24.157], [2.822, 8.456, 24.21], [8.082, 0.348, 22.2], [1.074, 5.598, 22.2], [9.824, 0.394, 24.157], [0.493, 4.409, 17.056], [9.969, 6.512, 17.305], [8.072, 2.877, 22.397], [2.179, 1.994, 20.372], [3.09, 7.107, 20.595], [-0.094, 2.75, 18.279], [1.071, 8.127, 22.399], [4.808, 7.556, 18.32], [3.048, 4.604, 15.453], [2.82, 7.016, 22.685], [6.319, 7.015, 22.686], [1.072, 9.601, 23.785], [2.222, 5.881, 16.866], [3.915, 4.869, 19.013], [8.491, 0.968, 18.097], [4.576, 0.352, 22.199], [9.823, 3.204, 24.207], [8.072, 9.6, 23.785], [6.32, 3.206, 24.208], [1.074, 2.877, 22.395], [1.074, 4.35, 23.784], [4.632, 8.427, 20.261], [2.824, 3.205, 24.209], [9.649, 7.115, 20.358], [8.057, 6.061, 20.157], [6.321, 1.767, 22.684], [10.064, 9.823, 19.815], [8.825, 4.123, 16.774], [8.075, 4.35, 23.784], [2.47, 6.252, 18.873], [1.023, 4.93, 19.086], [8.126, 2.899, 18.749], [9.823, 1.764, 22.683], [4.573, 5.601, 22.198], [7.087, 1.779, 20.123], [6.941, 7.544, 16.138], [2.768, 8.521, 13.341], [8.984, 6.305, 14.517], [9.284, 1.684, 12.936], [2.002, 3.309, 16.56], [5.886, 6.377, 13.505], [2.833, 9.144, 16.342], [4.406, 1.672, 18.652], [6.155, 9.658, 19.704], [7.445, 3.891, 13.108], [10.295, 0.789, 17.227], [6.402, 8.59, 17.626], [4.181, 2.882, 14.918], [6.855, 2.313, 15.323], [9.326, 9.026, 14.107], [1.499, 0.57, 18.076]]}, "run_times": ["melt and quench of 2 cells with the learned potential PET-MAD, 64 runs (160 atoms): 2,134 to 6,205 s each on 4 vCPUs (AMD EPYC, Intel Xeon).", "r²SCAN relaxation, 126 runs (160 atoms): 122 to 906 s each on 16 vCPUs (AMD EPYC, Intel Xeon).", "HSE06 single point, 4 runs (160 atoms): 405 to 897 s each on 16 vCPUs (AMD EPYC, Intel Xeon)."]}